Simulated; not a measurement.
{"step": "Ga–O + HF → Ga–F + H–O", "site": "one of the stack's own Ga–O bonds", "place": "0.4 Å into the amorphous Al₂O₃ from interface 1, amorphous In₃GaZn₂O₈ under amorphous Al₂O₃", "stack": "amorphous Al₂O₃ on amorphous In₃GaZn₂O₈", "series": ["the reactions of one bond (at Ga11–O101, one of the stack's own Ga–O bonds) in a stack of amorphous Al₂O₃ on amorphous In₃GaZn₂O₈, by the reagent", "the step X–Y + HF → X–F + H–Y (X and Y are the bond's own atoms), at the bonds of one interface in a stack of amorphous Al₂O₃ on amorphous In₃GaZn₂O₈, at interface 1, amorphous In₃GaZn₂O₈ under amorphous Al₂O₃"], "model": "The clean cell has 270 atoms and is 11.0 × 11.0 Å in the plane. It repeats 15 Å of amorphous In₃GaZn₂O₈ and 12 Å of amorphous Al₂O₃, with no vacuum. The periodic stack has 15 Å of amorphous In₃GaZn₂O₈ and 12 Å of amorphous Al₂O₃, with two abrupt interfaces and no hydrogen. Both glasses were melted and quenched together, with walls to keep their cations from mixing, on the learned potential NEP89, and then annealed on the learned potential PET-MAD, while a restraint kept the layers from polarising along the normal. This one was chosen from 8 that r²SCAN relaxed, by their energies, gaps, built-in fields and odd coordinations. It was quenched as InGaZnO₄, and In then replaced half of the Ga, evenly in depth and on the sites with more neighbours. r²SCAN aged it by keeping whichever of 882 local disturbances lowered it, and relaxed its atoms and its period at a fixed area. The glass rearranged on that replacement, with atoms moving by up to 2.1 Å, so a site may have other neighbours than in the InGaZnO₄ stack. It is one model of many possible local structures.", "method": "Plane-wave PAW DFT in our DFT code, with waves that fade out about a cutoff of 510 eV and end at 561, the one k-point (¼, ¼, ¼) and 0.01 eV of Gaussian smearing. A model of springs sketched routes for this step, with its possible partners and the sides from which they meet. PET-MAD and another learned potential followed those, and proposed 2 routes. The meta-GGA r²SCAN took a single point at each one's top, and relaxed the ends of each, with all atoms free in a fixed lattice. It ran a climbing-image nudged elastic band of five inner images on 1 of them. The screened hybrid HSE06 then relaxed that route's ends and band again. The values in the double range-separated hybrid HISS are single points on HSE06's structures. The values in r²SCAN+rVV10 and the GGA RPBE are single points on r²SCAN's structures. The periodic images of each stage's fitted dipole are removed by this study's own model of layered dielectrics. Every functional's start, top and end were solved with a search for lower electronic states. This is one step at one site of one model, and another mechanism can be lower. The energies have no vibrations, tunnelling or temperature.", "known_errors": "Against 10 measured activation energies of H₂'s reaction with dangling bonds and of the H's loss, with zero-point terms, HSE06 was 0.35 eV off on average (16% of their size). That missed our marks, but beat predicting no change between like cases. The others' mean misses were: HISS 0.36 eV (17%), r²SCAN 0.39 eV (18%). At the Si and Ge of a channel, its barriers counted from H₂ in the gas were on average 0.33 eV too low (21%), and its energies to free an H atom 0.48 eV too high (18%). Some of the measured barriers count from H₂ dissolved in the oxide, which could move that first error by 0.1 eV (6%) either way. Those are all in Si, SiGe, SiC or SiO₂, and no other material's, passivant's or step's energy was checked. In 162 cases drawn at random, a wider search from another seed found a top over 0.1 eV lower in r²SCAN for 11, by up to 1.05 eV (65% of its barrier). In 124 cases, VASP's r²SCAN barrier on the same structures differed by 0.01 eV on average (0.9%).", "notes": ["In HSE06 the program warned that an end may lie above its minimum, which would make the barrier from it too low.", "In r²SCAN the end lies under 0.03 eV below the top, and so is hardly a minimum.", "The two paths differ in whether Zn43–O85 and Zn43–O104 change, so some of the functionals' spread may come from that.", "In RPBE the top's final energy lies 0.10 eV under an end's, which stands for it."], "conventions": "The reaction energy is the end's less the start's. Each is this route's own local minimum, with the reactants or the products side by side, and their lowest form can lie well under it. Atoms keep their numbers in the clean stack, but for added ones and the site's own H, which follow those, and z runs across the layers. Each near atom is given in one periodic image, so a bond may cross the cell's edge. An IAO charge is an atom's charge in our DFT code's intrinsic atomic orbitals.", "bonds_in_HSE06": {"broken": ["Ga11–O101", "Zn43–O85", "F271–H272"], "formed": ["Ga11–F271", "Zn43–O104", "O101–H272"]}, "barrier_eV": {"HSE06": 0.2, "HISS": 0.17, "r²SCAN": 0.23, "r²SCAN+rVV10": 0.24, "RPBE": 0.37}, "reverse_barrier_eV": {"HSE06": 0.06, "HISS": 0.17, "r²SCAN": 0.03, "r²SCAN+rVV10": 0.02, "RPBE": 0.0}, "reaction_energy_eV": {"HSE06": 0.14, "HISS": 0.0, "r²SCAN": 0.2, "r²SCAN+rVV10": 0.22, "RPBE": 0.37}, "eV over the neutral site alone and HF in the gas": {"start": {"HSE06": 0.26, "HISS": 0.19, "r²SCAN": -0.02, "r²SCAN+rVV10": -0.23, "RPBE": 0.77}, "top": {"HSE06": 0.46, "HISS": 0.36, "r²SCAN": 0.21, "r²SCAN+rVV10": 0.01, "RPBE": 1.14}, "end": {"HSE06": 0.4, "HISS": 0.19, "r²SCAN": 0.18, "r²SCAN+rVV10": -0.01, "RPBE": 1.14}}, "agreement_of_the_functionals": {"spread_of_the_barrier": "0.20 eV, or 100% of HSE06's barrier", "all_give_the_reaction_energy_one_sign": false}, "paths": {"HSE06": {"distance_along_it_angstrom": [0.0, 0.88, 1.61, 2.29, 3.15, 3.7, 4.28], "uncorrected_energy_eV": [0.0, 0.01, 0.01, 0.07, 0.2, 0.17, 0.14], "lengths_angstrom": {"Ga11–O101": [1.98, 2.0, 2.11, 2.36, 2.39, 2.53, 2.74], "Ga11–F271": [2.73, 2.55, 2.33, 1.98, 1.93, 1.92, 1.9], "Zn43–O85": [2.13, 2.08, 2.06, 2.07, 2.18, 2.34, 2.71], "Zn43–O104": [2.6, 2.75, 2.89, 2.85, 2.6, 2.37, 2.11], "O101–H272": [1.47, 1.52, 1.42, 1.04, 1.02, 1.01, 1.0], "F271–H272": [0.98, 0.97, 1.0, 1.37, 1.42, 1.44, 1.45]}}, "r²SCAN": {"distance_along_it_angstrom": [0.0, 0.76, 1.59, 2.17, 2.98, 3.57, 3.88], "uncorrected_energy_eV": [0.0, 0.03, 0.06, 0.13, 0.23, 0.21, 0.2], "lengths_angstrom": {"Ga11–O101": [1.99, 1.99, 2.12, 2.32, 2.36, 2.51, 2.64], "Ga11–F271": [2.74, 2.6, 2.33, 2.02, 1.96, 1.93, 1.92], "O101–H272": [1.47, 1.5, 1.39, 1.07, 1.03, 1.02, 1.01], "F271–H272": [0.99, 0.98, 1.02, 1.32, 1.4, 1.44, 1.46]}}}, "hydrogen's_vibrations_in_r²SCAN": {"moving_atoms_with_all_others_held": ["H272"], "harmonic_modes_per_cm": {"start": [967, 994, 2642], "top": [1008, 1295, 2441], "end": [892, 1235, 2830]}, "note": "The top's unstable mode needs atoms that are held here, so it isn't among these, and the top's zero-point term keeps a mode too many.", "zero_point_energy_to_add_eV": {"barrier": {"H": 0.009, "D": 0.006}, "reverse_barrier": {"H": -0.013, "D": -0.009}, "reaction_energy": {"H": 0.022, "D": 0.015}}}, "rates": {"about": "Estimates as (kT/h) exp(−barrier/kT), with any zero-point term above, and with no entropy or tunnelling. They are for atoms that already lie as at that end, so the supply of a reactant isn't in them. A barrier under 0.15 eV has none, nor has a path with no top between its ends, or an end that is held or that lies over a dip. The isotope ratio is from the harmonic partition functions of the modes above. An error of 0.1 eV is a factor of 18 at 125 °C, and of 6 at 400 °C.", "forward at 125 °C": {"log10_per_second": {"HSE06": 10.3, "HISS": 10.7, "r²SCAN": 9.9, "r²SCAN+rVV10": 9.8, "RPBE": 8.1}, "spread_in_decades": 2.6, "rate_over_that_with_D_for_every_moving_H": 1.0}, "forward at 400 °C": {"log10_per_second": {"HSE06": 11.6, "HISS": 11.8, "r²SCAN": 11.4, "r²SCAN+rVV10": 11.3, "RPBE": 10.3}, "spread_in_decades": 1.5, "rate_over_that_with_D_for_every_moving_H": 1.0}, "reverse at 125 °C": {"log10_per_second": {"HISS": 10.9}, "rate_over_that_with_D_for_every_moving_H": 1.1}, "reverse at 400 °C": {"log10_per_second": {"HISS": 12.0}, "rate_over_that_with_D_for_every_moving_H": 1.1}}, "electrons_in_HSE06": {"gap of amorphous In₃GaZn₂O₈, eV": 2.26, "start": {"iao_charges": {"F271": -0.45, "H272": 0.43, "Ga11": 1.1, "O101": -0.83}}, "top": {"iao_charges": {"F271": -0.54, "H272": 0.41, "Ga11": 1.13, "O101": -0.78}}, "end": {"iao_charges": {"F271": -0.54, "H272": 0.4, "Ga11": 1.14, "O101": -0.8}}}, "ends_in_HSE06": {"start": [{"atom": "F271", "bonds_angstrom": {"H272": 0.978}}, {"atom": "H272", "bonds_angstrom": {"F271": 0.978}}, {"atom": "Ga11", "bonds_angstrom": {"O193": 1.798, "O106": 1.84, "O216": 1.85, "O101": 1.982}, "bond_angles_degrees": [85.8, 98.1, 103.2, 116.6, 120.3, 124.5]}, {"atom": "O101", "bonds_angstrom": {"Al178": 1.827, "Al164": 1.833, "Ga11": 1.982}, "bond_angles_degrees": [101.2, 118.0, 133.2]}], "end": [{"atom": "F271", "bonds_angstrom": {"Ga11": 1.902}}, {"atom": "H272", "bonds_angstrom": {"O101": 1.001}}, {"atom": "Ga11", "bonds_angstrom": {"O193": 1.773, "O216": 1.83, "O106": 1.879, "F271": 1.902}, "bond_angles_degrees": [84.6, 89.9, 94.5, 114.2, 140.8, 142.5]}, {"atom": "O101", "bonds_angstrom": {"H272": 1.001, "Al178": 1.799, "Al164": 1.819}, "bond_angles_degrees": [102.2, 109.1, 146.9]}]}, "near_atoms_in_HSE06_angstrom": {"start": {"H272": [-0.32, -0.34, -0.42], "O101": [0.8, 0.25, 0.33], "F271": [-0.84, -0.58, -1.21], "Ga11": [1.54, 0.73, -1.45], "Al164": [0.1, 1.59, 1.36], "Al178": [1.76, -1.26, 0.72], "O61": [-2.4, -0.18, 1.25], "O264": [1.92, -1.83, -0.91], "O240": [-1.43, 2.2, 0.66], "O216": [1.25, 2.55, -1.36], "O137": [-0.25, 0.73, 2.83], "O259": [-1.48, -2.95, 0.13], "Al168": [-2.71, -1.78, 0.62], "O262": [1.04, -2.46, 1.77], "Zn47": [-0.58, 3.14, -1.26], "O193": [1.09, -0.09, -2.99], "O106": [3.3, 1.12, -1.08], "O83": [-3.3, -1.41, -1.06], "O215": [1.3, 2.88, 1.61], "Zn44": [1.05, -1.96, -2.81], "O122": [3.43, -0.9, 1.19], "In12": [-2.0, -2.81, -1.95], "Ga8": [-3.62, 0.13, -2.03], "O199": [2.02, -0.68, 3.53], "O253": [-2.39, 0.03, -3.35], "Al179": [3.11, 2.91, -1.32], "O246": [-1.54, 2.8, -2.8], "Ga18": [-1.49, 1.48, -4.08], "Zn43": [1.55, 0.35, -4.76], "O85": [0.16, 1.95, -4.93], "O104": [1.65, -2.15, -5.49]}, "top, those over 0.1 Å from the start": {"H272": [0.0, 0.0, 0.0], "O101": [0.75, 0.21, 0.66], "F271": [-0.45, 0.15, -1.33], "Ga11": [1.41, 0.62, -1.61], "Al164": [0.06, 1.66, 1.54], "O264": [1.85, -1.77, -0.88], "O216": [1.18, 2.46, -1.4], "O137": [-0.32, 0.84, 3.0], "Zn47": [-0.66, 2.98, -1.17], "O193": [1.35, -0.24, -3.17], "O106": [3.18, 1.05, -1.07], "O83": [-3.11, -1.34, -1.07], "Zn44": [1.11, -2.05, -2.95], "Al179": [2.96, 2.83, -1.3], "Zn43": [1.57, 0.3, -4.9]}, "end, those over 0.1 Å from the start": {"H272": [0.06, 0.11, -0.1], "O101": [0.69, 0.19, 0.67], "F271": [-0.37, 0.51, -1.42], "Ga11": [1.43, 0.91, -1.87], "Al164": [0.04, 1.65, 1.54], "O264": [1.8, -1.88, -0.86], "O216": [1.26, 2.71, -1.54], "O137": [-0.34, 0.86, 3.03], "Zn47": [-0.62, 3.06, -1.19], "O193": [1.36, -0.25, -3.21], "O106": [3.14, 1.12, -1.13], "O83": [-3.08, -1.3, -1.07], "Zn44": [1.03, -2.03, -2.72], "O253": [-2.36, 0.12, -3.38], "O246": [-1.57, 2.94, -2.77], "Ga18": [-1.51, 1.63, -4.05], "Zn43": [1.77, -0.16, -4.99], "O104": [1.69, -2.18, -5.59]}}, "run_times": ["r²SCAN relaxation in our DFT code (270 atoms): 64 s on 16 vCPUs (AMD EPYC).", "r²SCAN single point with a search for lower states in our DFT code, 4 runs (270 to 272 atoms): 129 to 357 s each on 16 vCPUs (AMD EPYC, Intel Xeon).", "sketches of the reaction's routes from a model of springs: 4 s on 2 vCPUs (AMD EPYC).", "searches for saddles and their ends with a learned potential, and not DFT (272 atoms): 45 s on one shared H100.", "r²SCAN single point in our DFT code, 2 runs (272 atoms): 47 to 71 s each on 16 vCPUs (AMD EPYC, Intel Xeon).", "r²SCAN relaxation of a reaction's end in our DFT code, 4 runs (272 atoms): 119 to 201 s each on 16 vCPUs (AMD EPYC, Intel Xeon).", "search of the reaction's routes with the learned potential PET-MAD (272 atoms): 1,581 s on 16 vCPUs (AMD EPYC).", "r²SCAN elastic band in our DFT code (272 atoms): 1,238 s on 16 vCPUs (Intel Xeon).", "HSE06 relaxation in our DFT code (270 atoms): 32 s on one H200.", "HSE06 single point with a search for lower states in our DFT code (270 atoms): 598 s on 32 vCPUs (AMD EPYC).", "HSE06 relaxation of a reaction's end in our DFT code, 2 runs (272 atoms): 16 to 27 s each on one H200.", "HSE06 elastic band in our DFT code (272 atoms): 80 s on one H200.", "HSE06 single point with a search for lower states in our DFT code, 3 runs (272 atoms): 36 to 39 s each on one H200.", "HISS single point with a search for lower states in our DFT code, 3 runs (272 atoms): 54 to 61 s each on one H200.", "HISS single point with a search for lower states in our DFT code (270 atoms): 909 s on 32 vCPUs (Intel Xeon).", "RPBE single point with a search for lower states in our DFT code, 4 runs (270 to 272 atoms): 101 to 141 s each on 16 vCPUs (AMD EPYC).", "r²SCAN+rVV10 single point with a search for lower states in our DFT code, 4 runs (270 to 272 atoms): 124 to 216 s each on 16 vCPUs (AMD EPYC, Intel Xeon).", "r²SCAN displacements of hydrogen in our DFT code, 3 runs (272 atoms): 170 to 344 s each on 16 vCPUs (AMD EPYC, Intel Xeon)."]}